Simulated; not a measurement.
{"formula": "BaGd2CuO5", "space_group": "Pnma", "property": "magnetic order and moments", "units": {"net spin moment": "μB per formula unit", "spin moment of Gd": "μB", "spin moment of Cu": "μB"}, "notes": ["An atom's calculated moment is the spin within a sphere whose radius is about 0.4 of its shortest bond. That isn't what is measured: in an ionic crystal it leaves out part of the ion's spin, a tenth in one test. So no difference from a measured moment is worked out.", "A ground state's magnetic order is among collinear orders.", "A ground state's net spin moment is of the spins alone.", "A ground state's spin moment of Gd is of the spin within an atomic sphere.", "A ground state's spin moment of Cu is of the spin within an atomic sphere.", "A hybrid's magnetic order is among a few collinear orders from r²SCAN's search.", "The starting structure is a calculated one from the Materials Project, with 36 atoms in the primitive cell.", "The ground states with a U are in r²SCAN+U (U = 3 eV on Cu).", "Each ground state has the lowest of a few collinear magnetic orders, which needn't be the real crystal's.", "A method without structure_from relaxed the crystal itself. Its time sums all of its runs on this crystal, with any search of magnetic orders. A method with structure_from starts from that ground state, whose runs its time leaves out, and so does one with relaxed_again_from, which then relaxes the crystal by its own method. Runs on elements and free atoms, which many crystals share, are mostly left out too. Machines differ, so like runs' times can differ severalfold. K-points are counted before symmetry."], "calculated": {"the local density approximation": [{"method": "LDA", "program": "dft", "qualified_as": {"net spin moment": "in its own antiferromagnetic order"}, "values": {"magnetic order": "antiferromagnetic", "net spin moment": 0.0, "spin moment of Gd": 6.76, "spin moment of Cu": 0.49}, "vCPU_hours": 16, "longest_run": "LDA single point with band energies (36 atoms, 96 k-points, bands at 88 k-points, spin-polarised): 1.9 min on 16 vCPUs (AMD EPYC)"}], "GGAs": [{"method": "BLYP", "program": "dft", "qualified_as": {"net spin moment": "in its own antiferromagnetic order"}, "values": {"magnetic order": "antiferromagnetic", "net spin moment": 0.0, "spin moment of Gd": 6.81, "spin moment of Cu": 0.53}, "vCPU_hours": 8.7, "longest_run": "BLYP single point (36 atoms, 16 k-points, spin-polarised): 2.6 min on 4 vCPUs (Intel Xeon)"}, {"method": "PBE", "program": "dft", "qualified_as": {"net spin moment": "in its own antiferromagnetic order"}, "values": {"magnetic order": "antiferromagnetic", "net spin moment": 0.0, "spin moment of Gd": 6.8, "spin moment of Cu": 0.54}, "vCPU_hours": 9.7, "longest_run": "PBE single point (36 atoms, 16 k-points, spin-polarised): 2.6 min on 4 vCPUs (Intel Xeon)"}, {"method": "PBEsol", "program": "dft", "qualified_as": {"net spin moment": "in its own antiferromagnetic order"}, "values": {"magnetic order": "antiferromagnetic", "net spin moment": 0.0, "spin moment of Gd": 6.78, "spin moment of Cu": 0.52}, "vCPU_hours": 18, "longest_run": "PBEsol single point with band energies (72 atoms, 108 k-points, bands at 47 k-points, spin-polarised): 3.9 min on 16 vCPUs (AMD EPYC)"}, {"method": "revPBE", "program": "dft", "qualified_as": {"net spin moment": "in its own antiferromagnetic order"}, "values": {"magnetic order": "antiferromagnetic", "net spin moment": 0.0, "spin moment of Gd": 6.81, "spin moment of Cu": 0.54}, "vCPU_hours": 9.8, "longest_run": "revPBE single point (36 atoms, 24 k-points, spin-polarised, light settings): 2.6 min on 4 vCPUs (Intel Xeon)"}, {"method": "RPBE", "program": "dft", "qualified_as": {"net spin moment": "in its own antiferromagnetic order"}, "values": {"magnetic order": "antiferromagnetic", "net spin moment": 0.0, "spin moment of Gd": 6.82, "spin moment of Cu": 0.54}, "vCPU_hours": 9.0, "longest_run": "RPBE single point (36 atoms, 24 k-points, spin-polarised, light settings): 2.4 min on 4 vCPUs (Intel Xeon)"}], "GGAs with dispersion forces": [{"method": "PBE+D3", "program": "dft", "qualified_as": {"net spin moment": "in its own antiferromagnetic order"}, "values": {"magnetic order": "antiferromagnetic", "net spin moment": 0.0, "spin moment of Gd": 6.8, "spin moment of Cu": 0.54}, "vCPU_hours": 12, "longest_run": "PBE+D3 single point with band energies (36 atoms, 105 k-points, bands at 43 k-points, spin-polarised): 5.9 min on 16 vCPUs (Intel Xeon)"}, {"method": "revPBE+D3", "program": "dft", "qualified_as": {"net spin moment": "in its own antiferromagnetic order"}, "values": {"magnetic order": "antiferromagnetic", "net spin moment": 0.0, "spin moment of Gd": 6.8, "spin moment of Cu": 0.54}, "vCPU_hours": 12, "longest_run": "revPBE+D3 single point (72 atoms, 48 k-points, spin-polarised): 4.2 min on 16 vCPUs (Intel Xeon)"}], "meta-GGAs": [{"method": "r²SCAN", "program": "dft", "qualified_as": {"net spin moment": "in its own antiferromagnetic order"}, "values": {"magnetic order": "antiferromagnetic", "net spin moment": 0.0, "spin moment of Gd": 6.87, "spin moment of Cu": 0.62}, "vCPU_hours": 15, "longest_run": "r²SCAN single point (36 atoms, 96 k-points, spin-polarised): 2.4 min on 16 vCPUs (Intel Xeon)"}, {"method": "r²SCAN+D3", "program": "dft", "qualified_as": {"net spin moment": "in its own antiferromagnetic order"}, "values": {"magnetic order": "antiferromagnetic", "net spin moment": 0.0, "spin moment of Gd": 6.86, "spin moment of Cu": 0.62}, "vCPU_hours": 12, "longest_run": "r²SCAN+D3 single point (36 atoms, 80 k-points, spin-polarised): 4.3 min on 16 vCPUs (Intel Xeon)"}, {"method": "r²SCAN+D4", "program": "dft", "qualified_as": {"net spin moment": "in its own antiferromagnetic order"}, "values": {"magnetic order": "antiferromagnetic", "net spin moment": 0.0, "spin moment of Gd": 6.86, "spin moment of Cu": 0.62}, "vCPU_hours": 14, "longest_run": "r²SCAN+D4 single point (36 atoms, 16 k-points, spin-polarised): 3.1 min on 4 vCPUs (Intel Xeon)"}, {"method": "r²SCAN+rVV10", "program": "dft", "qualified_as": {"net spin moment": "in its own antiferromagnetic order"}, "values": {"magnetic order": "antiferromagnetic", "net spin moment": 0.0, "spin moment of Gd": 6.86, "spin moment of Cu": 0.62}, "vCPU_hours": 12, "longest_run": "r²SCAN+rVV10 single point (36 atoms, 80 k-points, spin-polarised): 3.7 min on 16 vCPUs (Intel Xeon)"}], "functionals with a Hubbard U": [{"method": "r²SCAN+U", "program": "dft", "qualified_as": {"net spin moment": "in its own antiferromagnetic order"}, "values": {"magnetic order": "antiferromagnetic", "net spin moment": 0.0, "spin moment of Gd": 6.87, "spin moment of Cu": 0.65}, "vCPU_hours": 9.6, "longest_run": "r²SCAN+U single point with band energies (36 atoms, 105 k-points, bands at 67 k-points, spin-polarised): 3.3 min on 16 vCPUs (AMD EPYC)"}], "hybrid functionals": [{"method": "B3LYP", "program": "dft", "qualified_as": {"net spin moment": "in its own antiferromagnetic order"}, "values": {"magnetic order": "antiferromagnetic", "net spin moment": 0.0, "spin moment of Gd": 6.88, "spin moment of Cu": 0.67}, "vCPU_hours": 36, "longest_run": "B3LYP single point (36 atoms, 18 k-points, spin-polarised): 11 min on 32 vCPUs (AMD EPYC)"}, {"method": "HSE06", "program": "dft", "qualified_as": {"net spin moment": "in its own antiferromagnetic order"}, "values": {"magnetic order": "antiferromagnetic", "net spin moment": 0.0, "spin moment of Gd": 6.88, "spin moment of Cu": 0.71}, "vCPU_hours": 37, "longest_run": "r²SCAN single point with band energies (36 atoms, 105 k-points, bands at 86 k-points, spin-polarised): 11 min on 16 vCPUs (AMD EPYC)"}, {"method": "HSE06+D3", "program": "dft", "qualified_as": {"net spin moment": "in its own antiferromagnetic order"}, "values": {"magnetic order": "antiferromagnetic", "net spin moment": 0.0, "spin moment of Gd": 6.88, "spin moment of Cu": 0.71}, "vCPU_hours": 31, "longest_run": "HSE06+D3 single point (36 atoms, 18 k-points, spin-polarised): 10 min on 32 vCPUs (Intel Xeon)"}, {"method": "HSEsol", "program": "dft", "qualified_as": {"net spin moment": "in its own antiferromagnetic order"}, "values": {"magnetic order": "antiferromagnetic", "net spin moment": 0.0, "spin moment of Gd": 6.87, "spin moment of Cu": 0.7}, "vCPU_hours": 104, "longest_run": "HSEsol relaxation (36 atoms, 18 k-points, spin-polarised, 7 steps): 48 min on 32 vCPUs (Intel Xeon)"}, {"method": "PBE0", "program": "dft", "qualified_as": {"net spin moment": "in its own antiferromagnetic order"}, "values": {"magnetic order": "antiferromagnetic", "net spin moment": 0.0, "spin moment of Gd": 6.88, "spin moment of Cu": 0.71}, "vCPU_hours": 39, "longest_run": "PBE0 single point (36 atoms, 18 k-points, spin-polarised): 13 min on 32 vCPUs (Intel Xeon)"}, {"method": "r²SCAN0", "program": "dft", "qualified_as": {"net spin moment": "in its own antiferromagnetic order"}, "values": {"magnetic order": "antiferromagnetic", "net spin moment": 0.0, "spin moment of Gd": 6.91, "spin moment of Cu": 0.75}, "vCPU_hours": 39, "longest_run": "r²SCAN0 single point (36 atoms, 18 k-points, spin-polarised): 14 min on 32 vCPUs (AMD EPYC)"}, {"method": "r²SCANh", "program": "dft", "qualified_as": {"net spin moment": "in its own antiferromagnetic order"}, "values": {"magnetic order": "antiferromagnetic", "net spin moment": 0.0, "spin moment of Gd": 6.89, "spin moment of Cu": 0.68}, "vCPU_hours": 33, "longest_run": "r²SCANh single point (36 atoms, 18 k-points, spin-polarised): 8.0 min on 32 vCPUs (AMD EPYC)"}]}}